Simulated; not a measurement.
{"formula": "MnAlSiO5", "space_group": "Pnnm", "property": "electric field gradients and quadrupole couplings", "method": {"name": "r²SCAN+U (U = 1.7 eV on Mn)", "program": "dft", "known_error": "In our tests on 74 crystals, none a known magnet or with a U, 83 quadrupole couplings lay typically 10% from the measured ones, but small ones can be far off, and in four salts with nearly degenerate d orbitals Fe's Mössbauer splittings were mostly 1.6 to 3 times too large."}, "notes": ["The gradients are for atoms at rest. Vzz is the tensor's principal value of largest size. A coupling is the size of eQVzz/h, for the isotope's tabulated quadrupole moment Q (Stone, IAEA, INDC(NDS)-0833, 2021). A site's number counts its element's sites in the structure's order.", "The gradients are those of the magnetic state, whose order, uneven filling of the orbitals or slight distortion can give a site a gradient or an asymmetry that the structure's symmetry forbids. Where it makes a site's atoms differ, the largest is given. An NQR line leaves out the hyperfine field of that order, which would split it.", "The remaining notes are on the crystal's structure and ground state.", "In our tests on oxides, the gap in r²SCAN with a U missed measured ones by 0.5 eV on average, and was about as often too wide as too narrow.", "r²SCAN+U can choose the wrong magnetic order, or give one to a crystal that really has none."], "caution": "Some of these results are doubtful; see the notes after them.", "structure": {"cell": {"a": 8.027, "b": 8.114, "c": 5.65}, "sites": [["Mn", "4e", 0, 0, 0.2434], ["Al", "4g", 0.1233, 0.3637, 0], ["Si", "4g", 0.2511, 0.7444, 0], ["O", "4g", 0.0736, 0.1388, 0], ["O", "4g", 0.1052, 0.6012, 0], ["O", "4g", 0.4257, 0.6386, 0], ["O", "8h", 0.2489, 0.8557, 0.2382]], "relaxed_in": "r²SCAN+U (U = 1.7 eV on Mn)", "starting_structure": "a calculated one from the Materials Project"}, "values": {"sites": {"Mn": {"Vzz_1e21_V_per_m2": 1.32, "asymmetry": 0.46, "isotope": "55Mn", "quadrupole_coupling_size_MHz": 10.5, "highest_NQR_line_MHz": 3.03}, "Al": {"Vzz_1e21_V_per_m2": -0.27, "asymmetry": 0.98, "isotope": "27Al", "quadrupole_coupling_size_MHz": 0.972, "highest_NQR_line_MHz": 0.258}, "Si": {"Vzz_1e21_V_per_m2": 2.47, "asymmetry": 0.44}, "O1": {"Vzz_1e21_V_per_m2": -6.94, "asymmetry": 0.07, "isotope": "17O", "quadrupole_coupling_size_MHz": 4.3, "highest_NQR_line_MHz": 1.29}, "O2": {"Vzz_1e21_V_per_m2": 5.5, "asymmetry": 0.88, "isotope": "17O", "quadrupole_coupling_size_MHz": 3.41, "highest_NQR_line_MHz": 0.919}, "O3": {"Vzz_1e21_V_per_m2": -6.32, "asymmetry": 0.51, "isotope": "17O", "quadrupole_coupling_size_MHz": 3.91, "highest_NQR_line_MHz": 1.12}, "O4": {"Vzz_1e21_V_per_m2": 6.35, "asymmetry": 0.99, "isotope": "17O", "quadrupole_coupling_size_MHz": 3.93, "highest_NQR_line_MHz": 1.04}}}, "ground_state": {"method": "r²SCAN+U", "program": "dft", "energy_above_hull_meV_per_atom": 0, "magnetic_order": "antiferromagnetic"}, "notes_on_the_results": {"notes": ["By Löwdin's projections, Al's p orbital along the axis of Vzz holds 0.39 electrons, and the two across it 0.39 each on average. These counts move charge from anions to cations, so they compare only between sites with like neighbours, and to about 0.03 electron. In our tests an imbalance of under 0.2 electron followed the gradient poorly.", "Where the asymmetry is near 1, Vzz's sign and axis say little.", "The remaining notes are on the crystal's structure and ground state.", "The electrons with a U may settle in several states, and this is the lowest that a search found in this cell."]}, "run_times": {"this_property": ["r²SCAN+U single point with electric field gradients (32 atoms, 120 k-points, spin-polarised): 56 s on 16 vCPUs (AMD EPYC).", "r²SCAN+U single point (32 atoms, 120 k-points, spin-polarised): 58 s on 16 vCPUs (AMD EPYC).", "Together these used 30 vCPU-minutes."]}}